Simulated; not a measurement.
{"material": "AlN with Mg on 16.7% of the cation sites and Ta on 8.33% of the cation sites, as a (0001) film at -3% biaxial strain", "wanted": "its permittivity, stiffness and piezoelectric constants", "series": ["AlN with 8 Mg on cation sites and 4 Ta on cation sites, in a cell of 48 formula units, as a film: the strain changes", "AlN with 2n Mg on cation sites and n Ta on cation sites, in a cell of 48 formula units, as a film at -3% strain: the number n changes"], "method": "Plane-wave PAW DFT in our DFT code, at 0 K, in a neutral periodic cell of 48 formula units, Al36Mg8Ta4N48, with a smooth cutoff centred at 570 eV (510 in HSE06). Structures were searched with the learned potential PET-MAD, and relaxed on the forces of r²SCAN+rVV10. The cations are in one fixed quasi-random arrangement. The film is a bulk cell with no surfaces, whose plane is held at this strain from the same composition's stress-free wurtzite phase (positive is tensile). Its height is free. Values in r²SCAN, PBEsol and LDA are each relaxed again in that functional, on its own lattice. Gaps are between the last filled and the first empty level on four k-points that include Γ, after a search for lower electronic states, and HSE06's are on the r²SCAN+rVV10 structures. Optical permittivities and Born charges are by perturbation theory, on k-points that our DFT code refines. The ions' harmonic response, the stiffness and the Berry phases are by finite differences on the k-point (¼, ¼, ¼).", "definitions": "Permittivities are relative and at fixed strain, stiffnesses are at fixed field, and piezoelectric constants are the proper ones. All are those of one domain, with no part from moving walls, hopping defects or a change of phase. Axis 3 is c, from a cation to the anion that it bonds along c, and the tensors are averaged about it. d33f = e33/C33 and e31f = e31 − e33·C13/C33 are a clamped film's, kt² = e33²/(e33² + ε₀·ε33·C33), and the sound speed is the longitudinal one at open circuit. Stiffnesses are the slopes of the stress in the strained state, and C13 is that of σ3. The effective polar frequency is that at which one vibration with all the Born charges' strength would give the ions' part of the permittivity. The shifts are means along axis 3, for a field or a strain along it, and linearity is tested only there. Coordinations are Hoppe's effective ones.", "known_errors": ["Mean errors of r²SCAN+rVV10 against measurements at room temperature, with marks that were set beforehand: undoped wurtzites' stiffness, 5% on 15 values (mark 10%); undoped wurtzites' piezoelectric constants, 17% on 6 values (mark 20%); undoped wurtzites' static permittivity, 8% on 5 values (mark 15%); AlScN's stiffness, 5% on 14 values (mark 10%) and 8% on 6 changes with doping (mark 50%); AlScN's piezoelectric constants e, 10% on 11 values (mark 20%) and 22% on 2 changes with doping (mark 50%); AlScN's piezoelectric constants d, 13% on 7 values (mark 30%); d33 in wurtzite alloys other than AlScN, 57% on 4 values (mark 30%), which misses; their gain in d33, 37% on 6 changes with doping (mark 50%); AlN alloys' coupling, 36% on 7 values (mark 30%) and 65% on 2 changes with doping (mark 50%), which misses; AlN alloys' sound speed, 6% on 5 values (mark 7%) and 20% on 3 changes with doping (mark 50%); AlN alloys' static permittivity, 19% on 8 values (mark 20%); wurtzites' optical permittivity, 12% on 11 values (mark 10%) and 37% on 5 changes with doping (mark 50%), which misses.", "For AlN and its alloys alone, the sizes were off by these amounts: static permittivity −35 to +15% (9 values); constants e −13 to +24% (14 values); constants d −22 to +28% (9 values); coupling −4 to +94% (7 values); stiffness −16 to +14% (19 values); optical permittivity −6 to −3% (3 values).", "Most alloys' measured values are films' or resonators', and laboratories differ by up to about half, so that error may not all be the method's. Strained films, GaN's piezoelectric constants and hosts other than AlN, GaN and ZnO weren't checked against measurements.", "Against denser k-meshes, in three alloys, the semilocal permittivities, stiffnesses and e33 moved by 0.2% at most, and the shears' e by under 2%.", "In 8 polar cells VASP, along our DFT code's patterns of shifts, differed on average by 12.6% in the ions' part of ε33, 1.2% in e33 and 0.3% in C33.", "In 12 nitride alloys, the standard deviation between two or three quasi-random arrangements was 0 to 8% in e33, 1 to 12% in d33f and 0 to 5% in ε33."], "phases": {"wurtzite": {"static_permittivity_33": {"r²SCAN+rVV10": 9.57, "r²SCAN": 9.6, "PBEsol": 10.26, "LDA": 10.03}, "static_permittivity_11": {"r²SCAN+rVV10": 8.15, "r²SCAN": 8.16, "PBEsol": 8.75, "LDA": 8.57}, "optical_permittivity_33": {"r²SCAN+rVV10": 4.81, "r²SCAN": 4.79, "PBEsol": 5.27, "LDA": 5.2}, "optical_permittivity_11": {"r²SCAN+rVV10": 4.54, "r²SCAN": 4.52, "PBEsol": 4.96, "LDA": 4.9}, "e33_C_per_m2": {"r²SCAN+rVV10": 1.14, "r²SCAN": 1.09, "PBEsol": 1.19, "LDA": 1.27}, "e31_C_per_m2": {"r²SCAN+rVV10": -0.72, "r²SCAN": -0.7, "PBEsol": -0.74, "LDA": -0.77}, "e15_C_per_m2": {"r²SCAN+rVV10": -0.5, "r²SCAN": -0.48, "PBEsol": -0.52, "LDA": -0.54}, "d33f_pm_per_V": {"r²SCAN+rVV10": 3.1, "r²SCAN": 2.97, "PBEsol": 3.48, "LDA": 3.56}, "e31f_C_per_m2": {"r²SCAN+rVV10": -1.09, "r²SCAN": -1.05, "PBEsol": -1.15, "LDA": -1.21}, "thickness_coupling_kt2_percent": {"r²SCAN+rVV10": 4.0, "r²SCAN": 3.7, "PBEsol": 4.4, "LDA": 4.8}, "C33_GPa": {"r²SCAN+rVV10": 369, "r²SCAN": 368, "PBEsol": 342, "LDA": 358}, "C11_GPa": {"r²SCAN+rVV10": 385, "r²SCAN": 384, "PBEsol": 355, "LDA": 372}, "C12_GPa": {"r²SCAN+rVV10": 171, "r²SCAN": 168, "PBEsol": 163, "LDA": 172}, "C13_GPa": {"r²SCAN+rVV10": 118, "r²SCAN": 115, "PBEsol": 116, "LDA": 123}, "C44_GPa": {"r²SCAN+rVV10": 88, "r²SCAN": 89, "PBEsol": 79, "LDA": 82}, "sound_speed_along_c_km_per_s": {"r²SCAN+rVV10": 9.58, "r²SCAN": 9.56, "PBEsol": 9.28, "LDA": 9.4}, "gap_eV": {"r²SCAN+rVV10": 2.0, "r²SCAN": 2.02, "PBEsol": 1.66, "LDA": 1.63, "HSE06": 2.83}, "lattice_constants_A": {"r²SCAN+rVV10": [3.084, 5.133], "r²SCAN": [3.088, 5.14], "PBEsol": [3.093, 5.147], "LDA": [3.068, 5.104]}, "what_explains_them_in_r²SCAN+rVV10": {"c_over_a": 1.664, "mean_u": 0.3746, "least_and_most_buckling_of_a_column_A": [0.48, 0.75], "volume_per_cation_site_A3": 21.15, "density_g_per_cm3": 4.191, "by_element": {"Al": {"coordination": 3.9, "bond_A": 1.869, "bader_charge_e": 2.5, "born_charge_11_33_e": [2.58, 2.69], "shift_against_N_pm_per_MV_per_cm": 0.2, "shift_against_N_pm_per_percent_of_strain": 0.69}, "Mg": {"coordination": 3.9, "bond_A": 2.012, "bader_charge_e": 1.69, "born_charge_11_33_e": [1.83, 2.0], "shift_against_N_pm_per_MV_per_cm": 0.22, "shift_against_N_pm_per_percent_of_strain": 1.23}, "Ta": {"coordination": 4.0, "bond_A": 1.927, "bader_charge_e": 2.49, "born_charge_11_33_e": [3.77, 4.12], "shift_against_N_pm_per_MV_per_cm": 0.2, "shift_against_N_pm_per_percent_of_strain": 1.48}, "N": {"coordination": 3.9, "bond_A": 1.892, "bader_charge_e": -2.36, "born_charge_11_33_e": [-2.55, -2.7]}}, "mean_stress_in_the_plane_GPa": -13.0, "effective_polar_frequency_11_33_per_cm": [671, 616], "ions'_part_of_the_permittivity_33": {"linear": 4.75, "between fields of ±1 MV/cm": 4.75}, "with_the_ions_clamped": {"e33_C_per_m2": -0.61, "C33_GPa": 485}, "ions'_part_of_e33_C_per_m2": {"linear": 1.75, "between strains of ±0.5%": 1.75}}}}, "changes": {"from": "AlN with Mg on 16.7% of the cation sites and Ta on 8.33% of the cation sites, as a (0001) film at 0% biaxial strain", "the wurtzite phase's static permittivity along c": {"r²SCAN+rVV10": -0.76, "r²SCAN": -0.74, "PBEsol": -0.88, "LDA": -0.87, "methods_agree_on_the_sign": "yes"}, "the wurtzite phase's e33, in C/m²": {"r²SCAN+rVV10": -0.67, "r²SCAN": -0.66, "PBEsol": -0.71, "LDA": -0.73, "methods_agree_on_the_sign": "yes"}, "the wurtzite phase's d33 with its plane clamped, in pm/V": {"r²SCAN+rVV10": -3.28, "r²SCAN": -3.16, "PBEsol": -3.83, "LDA": -3.86, "methods_agree_on_the_sign": "yes"}, "the wurtzite phase's thickness coupling kt², in %": {"r²SCAN+rVV10": -7.2, "r²SCAN": -6.8, "PBEsol": -7.9, "LDA": -8.5, "methods_agree_on_the_sign": "yes"}, "the wurtzite phase's C33, in GPa": {"r²SCAN+rVV10": 84, "r²SCAN": 83, "PBEsol": 82, "LDA": 88, "methods_agree_on_the_sign": "yes"}}, "r²SCAN+rVV10_structure_of_the_wurtzite_phase": {"cell_A": [[9.253, 0.0, 0.0], [0.0, 10.685, 0.0], [0.0, 0.0, 10.266]], "fractional_positions": {"Al": "0.9996 0.0012 0.9953; 0.1615 0.2501 0.9995; 0.9970 0.1651 0.2449; 0.1573 0.4111 0.2505; 0.9978 0.0018 0.4989; 0.1591 0.2525 0.4906; 0.9922 0.1666 0.7512; 0.1566 0.4176 0.7561; 0.9973 0.4997 0.9996; 0.0014 0.6613 0.2550; 0.1634 0.9252 0.2565; 0.9964 0.4964 0.5022; 0.1575 0.7543 0.4978; 0.9925 0.6636 0.7511; 0.1585 0.9213 0.7552; 0.3320 0.1689 0.2567; 0.5029 0.4078 0.2546; 0.5044 0.2501 0.4889; 0.3327 0.4920 0.0003; 0.5059 0.7528 0.9900; 0.5020 0.9301 0.2576; 0.5053 0.7538 0.5013; 0.5076 0.9191 0.7521; 0.8298 0.2471 0.9962; 0.6699 0.1635 0.2510; 0.6705 0.9994 0.4982; 0.8337 0.2499 0.4989; 0.6734 0.1645 0.7478; 0.8334 0.4156 0.7498; 0.6682 0.4986 0.9938; 0.8396 0.7520 0.9886; 0.8370 0.9244 0.2520; 0.6713 0.4932 0.5073; 0.8386 0.7535 0.5039; 0.6765 0.6652 0.7527; 0.8352 0.9190 0.7511", "Mg": "0.1562 0.7553 0.9995; 0.3334 0.9998 0.0020; 0.5061 0.2495 0.0045; 0.3328 0.9990 0.4910; 0.5075 0.4141 0.7588; 0.3313 0.4906 0.5007; 0.6688 0.0008 0.9979; 0.8383 0.4097 0.2515", "Ta": "0.3314 0.1666 0.7407; 0.3308 0.6667 0.2520; 0.3322 0.6693 0.7556; 0.6726 0.6701 0.2488", "N": "0.0012 0.9992 0.1844; 0.1659 0.2481 0.1851; 0.9970 0.1649 0.4327; 0.1520 0.4145 0.4309; 0.9986 0.0036 0.6838; 0.1562 0.2552 0.6816; 0.9995 0.1690 0.9348; 0.1638 0.4165 0.9398; 0.0095 0.5068 0.1820; 0.1633 0.7532 0.2014; 0.9971 0.6637 0.4396; 0.1519 0.9125 0.4365; 0.9995 0.5005 0.6883; 0.1592 0.7521 0.6860; 0.9910 0.6579 0.9303; 0.1573 0.9234 0.9303; 0.3323 0.0013 0.2059; 0.5008 0.2455 0.2033; 0.3297 0.1802 0.4409; 0.5134 0.4165 0.4353; 0.3332 0.9910 0.6935; 0.5060 0.2416 0.6761; 0.3239 0.1770 0.9239; 0.5005 0.4270 0.9520; 0.3315 0.4947 0.1927; 0.4993 0.7576 0.1825; 0.3337 0.6767 0.4399; 0.5137 0.9095 0.4367; 0.3208 0.5037 0.6993; 0.5076 0.7478 0.6849; 0.3390 0.6609 0.9447; 0.4998 0.9062 0.9272; 0.6688 0.9968 0.1986; 0.8321 0.2379 0.1798; 0.6708 0.1639 0.4382; 0.8332 0.4157 0.4485; 0.6698 0.9981 0.6835; 0.8346 0.2512 0.6841; 0.6752 0.1709 0.9232; 0.8340 0.4158 0.9379; 0.6586 0.5065 0.1847; 0.8433 0.7526 0.1842; 0.6701 0.6647 0.4391; 0.8354 0.9144 0.4372; 0.6771 0.5069 0.6879; 0.8343 0.7529 0.6862; 0.6708 0.6672 0.9403; 0.8441 0.9117 0.9314"}}, "run_times": ["one phase's search with PET-MAD, and its r²SCAN+rVV10 relaxations in our DFT code, 2 runs (96 atoms): 186 to 250 s each on 8 vCPUs (AMD EPYC).", "one phase's r²SCAN+rVV10 relaxations in our DFT code as a clamped film, with starts and steps from PET-MAD (96 atoms): 180 s on 8 vCPUs (Intel Xeon).", "r²SCAN+rVV10 relaxations and responses to fields and strains, for 1 phase, in our DFT code (96 atoms): 1,062 s on 16 vCPUs (Intel Xeon).", "the phases relaxed again in r²SCAN, in our DFT code, with steps from PET-MAD (96 atoms): 127 s on 8 vCPUs (Intel Xeon).", "r²SCAN relaxations and responses to fields and strains, for 1 phase, in our DFT code (96 atoms): 613 s on 16 vCPUs (Intel Xeon).", "the phases relaxed again in PBEsol, in our DFT code, with steps from PET-MAD (96 atoms): 75 s on 8 vCPUs (Intel Xeon).", "PBEsol relaxations and responses to fields and strains, for 1 phase, in our DFT code (96 atoms): 516 s on 16 vCPUs (Intel Xeon).", "the phases relaxed again in LDA, in our DFT code, with steps from PET-MAD (96 atoms): 128 s on 8 vCPUs (Intel Xeon).", "LDA relaxations and responses to fields and strains, for 1 phase, in our DFT code (96 atoms): 299 s on 16 vCPUs (AMD EPYC).", "HSE06 single points in our DFT code, with a search for lower electronic states (96 atoms): 156 s on 16 vCPUs (Intel Xeon)."]}